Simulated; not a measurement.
{"formula": "LaIr2SnGe", "space_group": "P4/nmm", "property": "optical response and colour of a metal", "method": {"name": "r²SCAN", "program": "dft", "known_error": "In our tests on 21 metals, its reflectance near 633 nm missed the measured one by 4 percentage points in the median, but by 19 to 28 in copper, TiN and AuAl₂, and in an earlier test by 38 in VN."}, "notes": ["The spectrum is that of independent particles, without local fields or spin–orbit coupling. The free electrons' damping isn't calculated, but taken as 0.1 eV. The transitions between bands are smeared by 0.1 eV, and their lifetimes, which would smooth peaks and dips, are left out.", "A reflectance is a flat surface's at normal incidence, and the colour is that of its mirror reflection in daylight. They and ε are means over polarisations. The film is free-standing and has that mean ε, and the sunlight is AM1.5G. The sphere is far smaller than the wavelength, and a value for a range is a mean over photon energy.", "r²SCAN misplaces the f levels of La, so the transitions from or to them are unreliable.", "The lowest plasmon is taken as the first energy at which ε₁ rises through zero with an ε₂ under 2, or under 5 if that zero is sharp. The strongest peak of energy loss can lie far higher. Over 8 eV ε₁ often grazes zero, so the plasmon can be many eV wide, and another zero could have counted. Its energy hasn't been tested against measurement."], "caution": "The crystal's structure or ground state is in some doubt; see the notes after the results.", "values": {"unscreened_plasma_energy_of_free_electrons_eV": 3.54, "least_unscreened_plasma_energy_over_polarisations_eV": 2.04, "polarisation_of_plasmon_and_onset": "across c", "lowest_plasmon_eV": 15.77, "interband_onset_eV": null, "reflectance_percent": {"450 nm": 45, "550 nm": 45, "633 nm": 51, "650 nm": 52}, "permittivity_at_633_nm": {"ε1": -0.66, "ε2": 16}, "interband_ε2": {"0.5 eV": 46, "0.75 eV": 46, "1 eV": 36, "1.25 eV": 24, "1.5 eV": 21, "2 eV": 16, "3 eV": 11, "5 eV": 9.2}, "plasmonic_quality_−ε1/ε2_at_633_nm": 0.04, "colour_CIELAB": {"L*": 74, "a*": 5, "b*": 2, "C*": 5}, "sunlight_absorbed_by_an_opaque_piece_percent": 46, "daylight_through_a_10_nm_film_percent": 32, "width_of_hyperbolic_range_eV": 0.0, "absorption_of_a_small_sphere_in_water_um2_per_um3": {"400 to 700 nm": 18, "700 to 1350 nm": 6.1}, "mean_interband_ε2_from_800_to_2500_nm": 34}, "structure": {"origin_choice": 2, "cell": {"a": 4.429, "c": 10.426}, "sites": [["La", "2c", 0.25, 0.25, 0.266], ["Ir", "2a", 0.75, 0.25, 0], ["Ir", "2c", 0.25, 0.25, 0.6111], ["Sn", "2c", 0.25, 0.25, 0.863], ["Ge", "2b", 0.75, 0.25, 0.5]], "relaxed_in": "r²SCAN", "starting_structure": "a calculated one from the Open Quantum Materials Database"}, "ground_state": {"method": "r²SCAN", "program": "dft", "energy_above_hull_meV_per_atom": 51, "magnetic_order": "none"}, "notes_on_the_results": {"notes": ["The free electrons' plasma energy is 3.54 eV (4.1 across c and 2.0 along c). The plasmon is given for light polarised across c, where the crystal conducts best. That polarisation's ε₁ first rises through zero at 1.54 eV, but with an ε₂ of 20 that is too damped to count as a plasmon. The lowest zero that is sharp, or has little loss, is the plasmon at 15.77 eV.", "For light polarised across c, the ε₂ of the transitions between bands is already over 1 at 0.3 eV, the lowest energy that is looked at, so no onset is given. A clear window, in which it stays under 1 just above the plasmon, is looked for only where the plasmon lies under 5 eV.", "At 633 nm, by axis, ε is −1.4 + 17i across c and 0.84 + 16i along c. Depending on the polarisation, it reflects 52% across c and 49% along c, a contrast of 3 points.", "The absorption of a small sphere of it in water has no strong, clear peak between 0.5 and 5 eV, but rises to 48 μm² per μm³ by 5 eV. The sphere's plasmon needs ε₁ near −3.5 and a small ε₂.", "From 5.01 eV to 6.64 eV, ε₁ is negative for one polarisation and positive for another, and that is the widest of several such stretches. But to count as hyperbolic it has to be larger in size than ε₂ in both, and no such range is 0.05 eV wide. Within that stretch it comes nearest at 6.28 eV, where ε is 1.4 + 7.5i across c and −1.5 + 7.5i along c.", "The remaining notes are on the crystal's structure and ground state.", "The crystal lies 51 meV per atom above another structure of this formula, one from our own calculations in space group P4/nmm too but with its atoms arranged differently."]}, "run_times": {"this_property": ["r²SCAN single point with independent-particle optics (10 atoms, 294 k-points, 147-point k-mesh for the optics, 179 bands, k·p interpolation between the k-points): 1.7 min on 4 vCPUs (AMD EPYC)."]}}